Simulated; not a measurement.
{"formula": "CdI3", "space_group": "C2", "property": "relaxed structure and formation energy", "method": {"name": "r²SCAN+rVV10", "program": "our DFT code"}, "notes": ["The values with spin–orbit coupling rest on a further run, with no atom moved. All the others leave it out. In our tests on six compounds, our DFT code and VASP differed by 0.01 eV per atom on average in the coupling's effect on the formation energy.", "The hull is built from a list of measured and predicted phases of these elements, in the same method. Most of those were relaxed by a learned potential and then loosely by DFT, which in a few left the potential's cell as it was.", "A label such as I1 counts that element's sites, in the structure's order.", "The formation energy is relative to hcp Cd and solid I₂.", "Our list of phases has no other structure of this formula, so none was compared.", "The gap of a halide in r²SCAN+rVV10 is typically 25 to 35% too narrow, by our tests.", "With spin–orbit coupling a gap in r²SCAN+rVV10 is usually too narrow, so it needn't be nearer the real one than the gap without."], "structure": {"cell": {"a": 12.545, "b": 6.916, "c": 8.6, "beta": 118.32}, "sites": [["Cd", "4c", 0.1885, 0, 0.085], ["I", "2a", 0, 0.7341, 0], ["I", "2b", 0, 0.7498, 0.5], ["I", "4c", 0.1123, 0.2497, 0.794], ["I", "4c", 0.2368, 0.2565, 0.366]], "relaxed_in": "r²SCAN+rVV10", "before_relaxation": {"source": "a calculated one from the Open Quantum Materials Database", "space_group": "C2", "cell": {"a": 13.721, "b": 6.712, "c": 10.349, "beta": 123.33}, "sites": [["Cd", "4c", 0.1882, 0, 0.0809], ["I", "2a", 0, 0.7387, 0], ["I", "2b", 0, 0.7261, 0.5], ["I", "4c", 0.1145, 0.2542, 0.825], ["I", "4c", 0.2455, 0.2278, 0.346]]}}, "values": {"formation_energy_eV_per_atom": -0.499, "energy_above_hull_meV_per_atom": 34, "cohesive_energy_eV_per_atom": 1.92, "band_gap_eV": 2.03, "gap_is_direct": false, "least_direct_gap_eV": 2.06, "density_g_per_cm3": 4.99, "volume_Å3_per_atom": 41.05, "magnetic_order": "none", "formation_energy_with_spin_orbit_eV_per_atom": -0.488, "band_gap_with_spin_orbit_eV": 1.87, "least_direct_gap_with_spin_orbit_eV": 1.9, "dimensions_of_bonding": 3, "is_polar": true, "nearest_neighbours_Å": {"Cd–I": 2.8, "I–I": 2.94}, "neighbours": {"Cd": "4 I (2 at 2.80, 1 at 2.81 and 1 at 2.82 Å) [CdI₄ tetrahedron, angles 101 to 125°]", "I1": "2 Cd at 2.80 Å (98° apart)", "I2": "2 I at 2.94 Å (178° apart)", "I3": "2 Cd at 2.80 and 2.81 Å (101° apart)", "I4": "1 Cd at 2.82 Å and 1 I at 2.94 Å (Cd–I–I 94°)"}, "lowest_mixture_of_other_formulas": [{"formula": "CdI2", "space_group": "P6_3mc", "share_of_atoms": 0.75, "formation_energy_eV_per_atom": -0.71, "structure_is_from": "the Materials Project"}, {"formula": "I2", "share_of_atoms": 0.25}], "energy_above_that_mixture_meV_per_atom": 34}, "notes_on_the_results": {"notes": ["DFT reaches this structure both by itself and after a learned potential has taken the relaxation's first steps. No distortion of lower symmetry was looked for, except any that an order of spins or orbitals brings, so the crystal may be unstable against one.", "Through its 4 I, Cd shares corners with 3 Cd (Cd–I–Cd 98 to 101°).", "No moments survive from a start with parallel spins.", "The band gap is indirect, from the zone-boundary point k = (0.5, 0.5, 0) to the zone-boundary point k = (1, 0, 0). The least direct gap lies at the zone-boundary point k = (1, 0, 0). Here k is in the reciprocal axes of the conventional cell."], "on_the_method": {"known_error": "On compounds with a large volume per atom in our tests, it missed measured formation enthalpies by 0.06 eV per atom and volumes by 1.7% on average. Its competing phases and elements may have used any of our builds. Put on one zero, their energies agreed within 0.13 meV per atom in nine of ten, but about one magnetic run in fifty ended in another state."}}, "run_times": {"relaxation_and_ground_state": ["The learned potential PET-MAD, first guess at the structure, which DFT may not use (8 atoms): 15 s on 4 vCPUs (AMD EPYC).", "Our DFT code, r²SCAN+rVV10 single point, 3 runs (8 atoms): from 13 s (3×3×3 k-mesh) to 31 s (30 k-points, spin-polarised) on 4 vCPUs (Intel Xeon), summing to 72 s.", "Our DFT code, r²SCAN+rVV10 relaxation, 2 runs (8 atoms): 11 s (120 k-points, 2 steps) and 14 s (30 k-points, 9 steps) on 16 vCPUs (Intel Xeon).", "Our DFT code, r²SCAN+rVV10 relaxation, 2 runs (8 atoms): 14 s (3×3×3 k-mesh, 2 steps) and 24 s (18 k-points, 6 steps) on 4 vCPUs (Intel Xeon).", "Our DFT code, r²SCAN+rVV10 single point with band energies (8 atoms, 30 k-points, bands at 75 k-points): 12 s on 16 vCPUs (Intel Xeon).", "Our DFT code, r²SCAN+rVV10 single point with band energies (8 atoms, 30 k-points, bands at 24 k-points): 25 s on 4 vCPUs (Intel Xeon).", "Our DFT code, r²SCAN+rVV10+SOC single point with band energies, 2 runs (8 atoms, 3×3×3 k-mesh): 20 s (bands at 10 k-points) and 30 s (with a search for the band edges over many further k-points) on 16 vCPUs (Intel Xeon).", "Together these used 33 vCPU-minutes."]}}